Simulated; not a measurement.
{"formula": "Bi4V2O11", "space_group": "P2_1/c", "property": "effective masses", "method": {"name": "r²SCAN without spin–orbit coupling or phonons, as the bare bands' conductivity masses, averaged over each edge's carriers at 300 K", "program": "The DFT code and BoltzTraP2 26.3.1", "known_error": "We have no test on bands as narrow as its holes', whose masses depend strongly on the functional, and whose real carriers often hop as small polarons, while in our tests the electrons' masses of 12 semiconductors were 8% off HSE06's."}, "notes": ["A carrier's mass is the harmonic mean over directions.", "The distance to the next band is the least at one k-point, among the states within 0.1 eV of the edge.", "Spin–orbit coupling on its heavy atoms can change the masses markedly.", "Coordinates of k are in the reciprocal axes of the conventional cell."], "caution": "The crystal's structure or ground state is in some doubt; see the notes after the results.", "structure": {"cell": {"a": 8.013, "b": 11.342, "c": 5.7, "beta": 108.52}, "sites": [["Bi", "4e", 0.3385, 0.1267, 0.4811], ["Bi", "4e", 0.3391, 0.6256, 0.3879], ["V", "4e", 0.0184, 0.614, 0.7244], ["O", "2a", 0, 0, 0], ["O", "4e", 0.1136, 0.7256, 0.6288], ["O", "4e", 0.1632, 0.5551, 0.9837], ["O", "4e", 0.1885, 0.1523, 0.7741], ["O", "4e", 0.4946, 0.5059, 0.7468], ["O", "4e", 0.5076, 0.2465, 0.259]], "relaxed_in": "r²SCAN", "starting_structure": "a calculated one from the Alexandria database"}, "values": {"electron_mass_mₑ": 1.3, "electron_masses_by_direction_mₑ": {"along b": 1.1, "at 14° from the normal to the ab plane": 1.4, "at 14° from a": 1.6}, "electron_density_of_states_mass_mₑ": 1.3, "effective_density_of_conduction_states_at_300_K_per_cm3": 3.5e+19, "conduction_bottom_at": "Γ", "distance_to_the_next_conduction_band_eV": 0.14, "hole_mass_mₑ": 6.8, "hole_masses_by_direction_mₑ": {"at 9° from [10−1]": 3.9, "at 20° from the normal to the ab plane": 7.1, "along b": 23}, "hole_density_of_states_mass_mₑ": 12, "effective_density_of_valence_states_at_300_K_per_cm3": 1e+21, "valence_top_at": "near k = (0, 0.11, 0.42)", "distance_to_the_next_valence_band_eV": 0.0}, "ground_state": {"method": "r²SCAN", "program": "dft", "energy_above_hull_meV_per_atom": 6, "magnetic_order": "none"}, "notes_on_the_results": {"notes": ["The remaining notes are on the crystal's structure and ground state.", "Such an estimate is often off by about 10 meV per atom. The estimate rests on a structure that a learned potential relaxed, and DFT didn't.", "Without spin–orbit coupling, a wide gap in r²SCAN of an oxide of Bi is typically within about 10% of the measured edge of absorption."]}, "run_times": {"this_property": ["r²SCAN single point with band energies, 5 runs (34 atoms, 24 k-points): from 19 s (bands at 42 k-points) to 71 s (bands at 320 k-points) on 16 vCPUs (AMD EPYC), summing to 4.0 min.", "r²SCAN single point with band energies (34 atoms, 24 k-points, bands at 1 k-point): 37 s on 4 vCPUs (AMD EPYC).", "BoltzTraP2, band interpolation and Boltzmann transport (34 atoms, 12 bands, 542 irreducible k-points): 4 s on 4 vCPUs (AMD EPYC).", "Together these used 68 vCPU-minutes."]}}